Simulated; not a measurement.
{"formula": "SrFeTeO6", "space_group": "C2", "property": "surface energy and band edges", "of": {"face": "(1 1 -1)", "terminations": ["half a plane of O, with 2 O at 1.21 Å beneath it as cut", "half a plane of O, with O at 0.25 Å and Te at 0.60 Å beneath it as cut"]}, "method": {"name": "r²SCAN on a slab", "program": "dft"}, "notes": ["The cut leaves half of one plane on each side, and a face that ends in a whole plane can have very different values.", "The slab's two sides differ, so its energy and stress are their means, and any pair of numbers is in the order of the terminations.", "The slab is bare and stoichiometric. A learned potential (PET-OMat) chose its cut.", "The values leave out spin–orbit coupling.", "The remaining notes are on the crystal's structure and ground state.", "r²SCAN can choose the wrong magnetic order, or give one to a crystal that really has none."], "caution": "Some of these results are doubtful; see the notes after them.", "structure": {"cell": {"a": 5.256, "b": 8.669, "c": 5.403, "beta": 91.94}, "sites": [["Sr", "2a", 0, 0, 0], ["Fe", "2b", 0, 0.6732, 0.5], ["Te", "2b", 0, 0.3341, 0.5], ["O", "4c", 0.1165, 0.5109, 0.6976], ["O", "4c", 0.1808, 0.1992, 0.7161], ["O", "4c", 0.1906, 0.8176, 0.6874]], "relaxed_in": "r²SCAN", "starting_structure": "a calculated one from the Open Quantum Materials Database", "slab": {"atoms": 90, "thickness_A": 17.5, "surface_cell": {"a": 7.34, "b": 10.14, "gamma": 70.6}}}, "values": {"mean_surface_energy_J_per_m2": null, "ionisation_energy_eV": null, "electron_affinity_eV": null}, "ground_state": {"method": "r²SCAN", "program": "dft", "energy_above_hull_meV_per_atom": 0, "magnetic_order": "antiferromagnetic"}, "notes_on_the_results": {"notes": ["As cut, the slab has an electric field inside, from a polar cut or from charge that passes between its sides, and it wasn't relaxed. Another termination of this face needn't have one. Such a field tilts a slab's levels, and makes its energy depend on its thickness. So its figures are unreliable, and none is given as a value.", "The cut breaks 4.3 Fe–O (2.09 Å), 4.3 Sr–O (2.52 to 2.54 Å) and 4.3 Te–O (1.89 to 1.95 Å) bonds per nm², for the two new faces together.", "In r²SCAN+U (U = 2.5 eV on Fe) the crystal has a gap of 0.49 eV. Here it's relaxed and cut without the U, which our slabs keep only for closed shells, or for magnets with a clear gap. The slab's d or f electrons may still have settled in other orbitals than the crystal's, which isn't checked directly.", "The remaining notes are on the crystal's structure and ground state.", "Without a U, the gap in r²SCAN of a compound with moments on an open d shell can be several times too narrow."], "on_the_method": {"known_error": "None applies, since it gives no value."}}, "run_times": {"this_property": ["The learned potential PET-OMat, first guess at the structure, which DFT may not use (18 atoms): 10 s on 4 vCPUs (AMD EPYC).", "The learned potential PET-OMat, screening and relaxations of candidate slabs, 6 runs: from 86 s (at most 96 atoms, 1 face) to 9.0 min (at most 96 atoms, 13 faces) on 16 vCPUs (AMD EPYC), summing to 23 min.", "r²SCAN single point, 36 runs (spin-polarised): from 23 s (18 atoms, 144 k-points) to 45 min (108 atoms, 48 k-points, cell with vacuum) on 16 vCPUs, summing to 3.6 h.", "r²SCAN single point, 2 runs (18 atoms, 120 k-points, spin-polarised): 55 to 73 s each on 4 vCPUs (Intel Xeon 6975P-C).", "r²SCAN single point, 2 runs (spin-polarised): 3 s (18 atoms, 120 k-points) and 6 s (72 atoms, 12 k-points, cell with vacuum) on one H100 GPU.", "r²SCAN relaxation in a fixed cell, 9 runs (spin-polarised, cell with vacuum): from 82 s (72 atoms, 9 k-points, 5 steps) to 6.8 min (54 atoms, 56 k-points, 8 steps) on 16 vCPUs (AMD EPYC), summing to 41 min.", "r²SCAN single point with band energies, 4 runs (spin-polarised): from 19 s (18 atoms, 72 k-points, bands at 1 k-point) to 6.4 min (108 atoms, 12 k-points, bands at 17 k-points, cell with vacuum) on 16 vCPUs, summing to 18 min.", "r²SCAN single point with band energies (18 atoms, 32 k-points, bands at 1 k-point, spin-polarised): 23 s on 4 vCPUs (Intel Xeon).", "HSE06 single point with band energies (18 atoms, 32 k-points, bands at 3 k-points, spin-polarised): 63 s on 16 vCPUs (Intel Xeon).", "HSE06 single point, 3 runs (72 atoms, spin-polarised, cell with vacuum): from 4.1 min (4 k-points) to 16 min (6 k-points) on 16 vCPUs, summing to 27 min.", "HSE06 single point (36 atoms, 16 k-points, spin-polarised, cell with vacuum): 2.4 h on 16 vCPUs (AMD EPYC).", "Together these used 126 vCPU-hours and 9 s of an H100.", "These runs were for 9 cuts of its faces together."]}}